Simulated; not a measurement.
{"formula": "YMo2Ge2C", "space_group": "P4/mmm", "property": "relaxed structure and formation energy", "method": {"name": "r²SCAN", "program": "dft", "known_error": "On alloys and other crystals with few anions or none in our tests, it missed measured formation enthalpies by 0.05 eV per atom and volumes by 1.5% on average. Its competing phases and elements may have used any of our builds. Put on one zero, their energies agreed within 0.13 meV per atom in nine of ten, but about one magnetic run in fifty ended in another state."}, "notes": ["A learned potential took the relaxation's first steps, and DFT finished it. No distortion of lower symmetry was looked for, except any that an order of spins or orbitals brings, so the crystal may be unstable against one.", "The hull is built from a list of measured and predicted phases of these elements, in the same method. Most of those were relaxed by a learned potential and then loosely by DFT, which in a few left the potential's cell as it was.", "In our tests the cohesive energies of 22 transition metals missed by 0.4 eV per atom on average, and a compound carries its elements' errors in proportion.", "The states at the Fermi level are averaged over about 0.1 eV.", "The formation energy is relative to hcp Y (ferromagnetic in r²SCAN, unlike the real metal; the moments lower that metal by about 40 meV per Y atom), bcc Mo, diamond Ge and graphite.", "Our list of phases has no other structure of this formula, so none was compared."], "structure": {"cell": {"a": 4.22, "c": 5.473}, "sites": [["Y", "1a", 0, 0, 0], ["Mo", "2e", 0, 0.5, 0.5], ["Ge", "2h", 0.5, 0.5, 0.2186], ["C", "1b", 0, 0, 0.5]], "relaxed_in": "r²SCAN", "before_relaxation": {"source": "a calculated one from the Alexandria database", "space_group": "P4/mmm", "cell": {"a": 4.24, "c": 5.513}, "sites": [["Y", "1a", 0, 0, 0], ["Mo", "2e", 0, 0.5, 0.5], ["Ge", "2h", 0.5, 0.5, 0.2194], ["C", "1b", 0, 0, 0.5]]}}, "values": {"formation_energy_eV_per_atom": -0.374, "energy_above_hull_meV_per_atom": 79, "cohesive_energy_eV_per_atom": 5.5, "band_gap_eV": 0.0, "states_at_fermi_level_per_eV_per_atom": 0.49, "unenhanced_sommerfeld_coefficient_mJ_per_K2_per_mol_of_atoms": 1.15, "density_g_per_cm3": 7.46, "volume_Å3_per_atom": 16.24, "magnetic_order": "none", "dimensions_of_bonding": 3, "is_polar": false, "nearest_neighbours_Å": {"Mo–C": 2.11, "Ge–Ge": 2.39, "Y–C": 2.74}, "neighbours": {"Y": "2 C at 2.74 Å (180° apart), 8 Ge at 3.21 Å and 8 Mo at 3.46 Å", "Mo": "2 C at 2.11 Å (180° apart), 4 Ge at 2.61 Å, 4 Mo at 2.98 Å and 4 Y at 3.46 Å", "Ge": "1 Ge at 2.39 Å, 4 Mo at 2.61 Å and 4 Y at 3.21 Å [1 more Ge at 3.08 Å]", "C": "4 Mo at 2.11 Å and 2 Y at 2.74 Å [CMo₄Y₂ octahedron]"}, "lowest_mixture_of_other_formulas": [{"formula": "Y2Mo3Ge4", "space_group": "Pnma", "share_of_atoms": 0.75, "formation_energy_eV_per_atom": -0.569, "structure_is_by_analogy": true}, {"formula": "MoC", "space_group": "P-6m2", "share_of_atoms": 0.167, "formation_energy_eV_per_atom": -0.159, "structure_is_from": "the Materials Project"}, {"formula": "C", "share_of_atoms": 0.083}], "energy_above_that_mixture_meV_per_atom": 79}, "notes_on_the_results": {"notes": ["No lower state came from starting with parallel or opposed spins."]}, "run_times": {"relaxation_and_ground_state": ["The learned potential PET-MAD, first guess at the structure, which DFT may not use (6 atoms): 10 s on 4 vCPUs (Intel Xeon).", "r²SCAN single point, 13 runs: from 5 s (6 atoms, 360 k-points, light settings) to 24 s (12 atoms, 180 k-points, spin-polarised, light settings) on 4 vCPUs (AMD EPYC), summing to 2.5 min.", "r²SCAN relaxation (6 atoms, 392 k-points, 5 steps): 11 s on 4 vCPUs (Intel Xeon).", "r²SCAN relaxation (6 atoms, 864 k-points, 3 steps): 9 s on 16 vCPUs (AMD EPYC).", "r²SCAN single point with band energies (6 atoms, 490 k-points, bands at 205 k-points): 9 s on 4 vCPUs (AMD EPYC).", "Together these used 14 vCPU-minutes."]}}